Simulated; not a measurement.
{"material": "amorphous SiO₂/largely crystalline HfO₂ with an oxide layer of 75% Tc and 25% Ba", "family": "dipole layers between amorphous silica and largely crystalline hafnia", "design": {"dopant": "Tc", "codopant": "Ba", "share": 25}, "added_cations_1e14_per_cm2": {"Ba": 1.81, "Tc": 5.44}, "method": "Learned potentials made this structure. NEP89 quenched the two films, and PET-MAD relaxed them, and then, with every mass set to 25 u, melted the middle of the stack at 5000 K, held it at 3200 K for 4.5 ps, cooled it to 1400 K in 9 ps and then to 100 K, and relaxed it. r²SCAN at 500 eV (PAW, Γ point, dipole correction) then relaxed it for up to 12 steps, towards 0.12 eV/Å. Atoms tagged 0 stayed where the potentials put them, and those tagged 2 moved as one body. The undoped stacks' and crystalline oxides' values were calculated beforehand in the DFT code, with the same PAW files. A threshold shift is the vacuum step of a blank, which is the same stack with a layer of HfO₂, less this stack's. In trials with Tc alone, no chain of bonds joined the silica to the hafnia in 8 of 11 cells. The shift of such a cell is that of two separate faces with the oxide between them, and not of a bonded gate stack.", "check_against_measurements": "This method missed its check: for six elements, differences between mean shifts were 0.32 V off, where 0.25 was allowed and predicting no change gives 0.44. That supports a large change's direction, and not its size. The other quantities are unchecked. No measured shift was compared for Ba. No measured shift was compared for Tc.", "limits": "There is no silicon channel, gate metal or fixed charge, and the layer was put at the interface by hand. The potentials have no explicit long-range electrostatics. PET-MAD's energies favour large dipoles more than r²SCAN's do, so it probably exaggerates differences between layers. The slab's free faces can set its gap. The melt's height is fixed by an assumed volume for each oxide, which the added thickness mostly repeats.", "note": "This is one small glass. Its step scatters from glass to glass by 0.6 to 1.2 V, depending on the layer, so only the mean of many is a prediction. A state's shares are as the DFT code divides it among the atoms, and another division would give other shares.", "zero_of_the_shifts": "The blank only adds HfO₂ to HfO₂, which should shift nothing, yet its vacuum step lies 0.26 ± 0.05 V from that of the stack with no layer, for an unknown cause. So the zero of these shifts is unsure by about that much, and those from the blank were mostly more negative than the measured ones.", "left_out_of_the_mean_because": "the gap was under 0.2 eV", "r2SCAN": {"vacuum_step_hafnia_less_silica_eV": -2.712, "slab_gap_eV": 0.009, "highest_filled_state_shares": {"Si": 0.04, "O": 0.95, "Hf": 0.0, "Tc": 0.0, "Ba": 0.01}, "lowest_empty_state_shares": {"Si": 0.0, "O": 0.43, "Hf": 0.03, "Tc": 0.53, "Ba": 0.0}, "threshold_shift_V": 1.239, "largest_force_left_eV_per_angstrom": 0.187, "dopants": {"Ba": {"effective_coordination_number": 5.33, "oxygen_bond_angstrom": 2.708, "share_of_its_oxygens_on_Si": 0.54, "share_of_its_oxygens_on_Hf": 0.31}, "Tc": {"effective_coordination_number": 4.44, "oxygen_bond_angstrom": 1.762, "share_of_its_oxygens_on_Si": 0.08, "share_of_its_oxygens_on_Hf": 0.46}}, "Si_O_Si_bridges": 44, "oxygens_on_one_Si": 8, "O_O_bonds": 0}, "structure_from_the_learned_potentials": {"cell_angstrom": [10.5, 10.5, 32.0], "elements": "Si Si O O O O O Si O O Si O O O Si O O O Si O O Si Si O O O O Si O O O O Si O Si O Si O Si O O O O O Si O Si Si Si O O Si Si O O O O O O Si O O O O O Si O Si Si O Si O O O O Hf O Hf Hf Hf O O O O O O Hf Hf Hf O O O Hf Hf Hf O O O O O Hf O O O O Hf Hf O O Hf O Hf O O O Hf Hf O O O Hf Hf O O Hf O Hf Hf O Hf O Hf O O O O O O O O O O O O Tc O O O Tc O O O O Tc O Ba O O Tc O Ba Tc O O O Tc O O O O O O O O O", "tags": "0001110101000000110010010001101100011110110111111000000001011011000101102221221221121121121221121121222211112222121212121211112221221111111122221111111111111111111111111111111", "positions_angstrom": [[7.484, 8.54, 6.371], [7.099, 0.85, 6.36], [1.597, 6.34, 6.029], [7.058, 2.929, 14.171], [5.386, 3.98, 12.405], [0.23, 10.13, 15.473], [4.735, 9.194, 9.038], [1.829, 10.256, 11.383], [6.748, 2.186, 5.494], [8.403, 10.344, 11.614], [2.865, 2.581, 6.496], [6.34, 3.605, 7.604], [8.898, 7.745, 6.418], [1.711, 3.65, 6.059], [1.023, 4.974, 6.67], [5.766, 0.5, 7.26], [1.454, 7.029, 10.516], [9.926, 2.831, 11.503], [5.43, 6.338, 6.135], [4.28, 2.982, 5.856], [6.933, 2.217, 11.257], [6.027, 9.98, 8.51], [9.657, 0.68, 8.19], [10.094, 5.42, 11.108], [5.428, 6.012, 7.75], [2.886, 7.628, 7.986], [1.308, 4.886, 8.273], [5.456, 3.31, 13.941], [9.48, 4.175, 13.725], [9.919, 5.189, 6.479], [6.674, 0.255, 9.726], [8.177, 4.246, 16.243], [6.574, 5.019, 8.387], [10.076, 2.051, 8.984], [5.82, 3.424, 6.063], [1.568, 3.465, 10.192], [7.036, 0.617, 11.229], [1.324, 1.026, 10.555], [8.486, 3.417, 14.804], [6.456, 7.503, 5.705], [2.392, 3.121, 12.756], [0.401, 9.576, 11.775], [7.07, 8.876, 7.919], [2.68, 0.344, 12.672], [6.592, 3.813, 11.317], [6.393, 4.605, 9.929], [9.421, 4.283, 12.056], [2.948, 1.82, 13.391], [9.556, 9.444, 10.855], [3.097, 2.569, 8.096], [2.08, 8.963, 5.9], [1.762, 10.338, 6.73], [2.645, 7.499, 6.381], [8.332, 1.097, 7.38], [2.472, 10.2, 8.174], [7.482, 9.965, 5.56], [10.321, 6.966, 8.43], [2.725, 9.251, 10.48], [4.007, 6.961, 5.692], [10.457, 6.779, 10.138], [4.99, 4.274, 15.109], [2.395, 1.121, 5.975], [9.582, 10.037, 9.333], [3.708, 4.757, 9.593], [0.201, 0.15, 7.06], [9.241, 6.435, 7.308], [7.943, 5.784, 8.0], [0.45, 2.345, 10.331], [3.154, 8.936, 8.908], [10.324, 9.111, 18.098], [2.528, 3.945, 8.973], [5.884, 4.93, 5.407], [5.628, 4.169, 24.576], [5.63, 7.67, 24.57], [8.155, 0.676, 24.771], [2.683, 9.426, 21.215], [8.152, 7.674, 24.767], [4.371, 0.669, 26.154], [2.776, 2.28, 21.211], [9.621, 4.172, 26.166], [2.901, 7.666, 24.761], [5.462, 7.365, 18.235], [0.441, 1.695, 17.444], [0.381, 0.682, 24.572], [9.433, 9.479, 22.708], [1.648, 5.768, 22.941], [4.373, 4.167, 26.159], [5.364, 0.65, 22.418], [7.968, 2.424, 20.997], [5.661, 2.421, 26.533], [9.154, 0.655, 20.845], [0.377, 4.169, 24.583], [9.621, 7.672, 26.154], [7.973, 9.482, 21.191], [7.982, 5.921, 21.23], [3.222, 2.415, 26.588], [7.981, 2.54, 18.872], [4.236, 2.354, 22.653], [0.413, 9.424, 26.517], [7.824, 6.149, 19.027], [1.79, 9.42, 25.049], [0.379, 7.668, 24.572], [2.905, 0.672, 24.763], [3.222, 9.417, 26.575], [1.479, 9.432, 22.89], [0.027, 0.708, 22.406], [5.371, 4.116, 22.476], [6.672, 0.678, 20.94], [8.472, 5.927, 26.587], [9.625, 0.673, 26.157], [5.632, 0.679, 24.574], [1.785, 2.419, 25.062], [2.509, 3.074, 19.17], [5.661, 9.42, 26.521], [3.669, 4.24, 21.245], [7.037, 5.922, 25.059], [9.224, 2.954, 17.465], [8.153, 4.173, 24.779], [4.179, 5.946, 22.769], [3.223, 5.922, 26.585], [5.367, 7.675, 22.464], [7.04, 9.424, 25.058], [9.455, 2.444, 22.572], [4.219, 9.386, 22.603], [10.479, 7.726, 22.491], [9.11, 4.232, 20.912], [4.37, 7.667, 26.149], [1.785, 5.917, 25.061], [8.474, 9.423, 26.585], [0.032, 4.198, 22.414], [0.412, 5.924, 26.533], [7.037, 2.423, 25.064], [1.475, 7.507, 21.183], [3.903, 0.632, 20.858], [0.645, 6.528, 18.657], [0.044, 4.11, 18.496], [6.738, 5.905, 22.906], [6.566, 4.204, 20.882], [6.751, 9.404, 22.89], [2.389, 8.902, 19.17], [8.473, 2.422, 26.593], [5.661, 5.921, 26.526], [0.413, 2.419, 26.536], [2.902, 4.168, 24.776], [1.179, 8.112, 18.155], [9.485, 5.933, 22.755], [2.92, 5.798, 19.451], [6.606, 7.641, 20.921], [5.638, 8.951, 13.242], [1.499, 2.524, 22.797], [4.922, 9.35, 14.704], [9.307, 7.859, 10.693], [2.281, 4.802, 17.123], [1.223, 0.78, 16.149], [1.431, 0.655, 20.956], [2.927, 5.446, 11.831], [1.28, 4.718, 20.813], [9.11, 7.695, 20.968], [7.139, 7.639, 18.365], [9.266, 2.193, 15.554], [5.701, 4.558, 17.348], [2.777, 5.974, 21.417], [5.905, 10.462, 12.239], [7.853, 4.563, 11.92], [7.675, 7.659, 16.779], [1.74, 4.609, 18.702], [2.057, 1.692, 14.875], [1.777, 7.895, 16.605], [6.757, 2.451, 22.857], [4.66, 7.818, 12.447], [2.461, 10.468, 16.93], [3.829, 7.493, 21.01], [7.586, 9.183, 19.044], [7.116, 8.233, 13.556], [4.525, 1.943, 13.856]]}, "structure_after_r2SCAN": {"cell_angstrom": [10.5, 10.5, 32.0], "elements": "Si Si O O O O O Si O O Si O O O Si O O O Si O O Si Si O O O O Si O O O O Si O Si O Si O Si O O O O O Si O Si Si Si O O Si Si O O O O O O Si O O O O O Si O Si Si O Si O O O O Hf O Hf Hf Hf O O O O O O Hf Hf Hf O O O Hf Hf Hf O O O O O Hf O O O O Hf Hf O O Hf O Hf O O O Hf Hf O O O Hf Hf O O Hf O Hf Hf O Hf O Hf O O O O O O O O O O O O Tc O O O Tc O O O O Tc O Ba O O Tc O Ba Tc O O O Tc O O O O O O O O O", "tags": "0001110101000000110010010001101100011110110111111000000001011011000101102221221221121121121221121121222211112222121212121211112221221111111122221111111111111111111111111111111", "positions_angstrom": [[7.484, 8.54, 6.371], [7.099, 0.85, 6.36], [1.597, 6.34, 6.029], [7.286, 2.757, 13.946], [5.523, 4.014, 12.444], [0.707, 9.79, 14.746], [4.735, 9.194, 9.038], [1.871, 10.26, 11.36], [6.748, 2.186, 5.494], [8.446, 10.361, 11.62], [2.865, 2.581, 6.496], [6.34, 3.605, 7.604], [8.898, 7.745, 6.418], [1.711, 3.65, 6.059], [1.023, 4.974, 6.67], [5.766, 0.5, 7.26], [1.514, 7.013, 10.492], [9.987, 2.791, 11.462], [5.43, 6.338, 6.135], [4.28, 2.982, 5.856], [6.963, 2.212, 11.211], [6.027, 9.98, 8.51], [9.657, 0.68, 8.19], [10.191, 5.391, 10.974], [5.428, 6.012, 7.75], [2.886, 7.628, 7.986], [1.308, 4.886, 8.273], [5.679, 3.186, 13.899], [9.627, 4.188, 13.579], [9.919, 5.189, 6.479], [6.711, 0.235, 9.716], [8.512, 3.915, 16.05], [6.574, 5.019, 8.387], [10.076, 2.051, 8.984], [5.82, 3.424, 6.063], [1.618, 3.448, 10.197], [7.072, 0.61, 11.21], [1.39, 1.008, 10.491], [8.725, 3.224, 14.551], [6.456, 7.503, 5.705], [2.583, 3.138, 12.735], [0.44, 9.621, 11.788], [7.07, 8.876, 7.919], [2.782, 0.346, 12.597], [6.657, 3.81, 11.285], [6.345, 4.611, 9.927], [9.523, 4.274, 11.938], [3.131, 1.805, 13.305], [9.598, 9.468, 10.866], [3.097, 2.569, 8.096], [2.08, 8.963, 5.9], [1.762, 10.338, 6.73], [2.645, 7.499, 6.381], [8.332, 1.097, 7.38], [2.472, 10.2, 8.174], [7.482, 9.965, 5.56], [10.321, 6.966, 8.43], [2.71, 9.19, 10.478], [4.007, 6.961, 5.692], [10.492, 6.789, 10.096], [5.339, 3.993, 15.212], [2.395, 1.121, 5.975], [9.612, 10.038, 9.341], [3.683, 4.82, 9.546], [0.201, 0.15, 7.06], [9.241, 6.435, 7.308], [7.943, 5.784, 8.0], [0.501, 2.317, 10.29], [3.154, 8.936, 8.908], [11.125, 8.538, 17.25], [2.521, 3.939, 8.954], [5.884, 4.93, 5.407], [6.324, 3.63, 23.894], [6.326, 7.13, 23.887], [8.851, 0.136, 24.088], [3.416, 8.9, 20.508], [8.848, 7.134, 24.085], [5.067, 0.13, 25.471], [3.488, 1.716, 20.52], [10.317, 3.632, 25.483], [3.597, 7.127, 24.078], [6.488, 6.926, 17.215], [0.587, 0.972, 17.079], [1.076, 0.143, 23.889], [10.149, 8.922, 22.03], [2.31, 5.259, 22.241], [5.068, 3.628, 25.476], [6.061, 0.087, 21.742], [8.656, 1.84, 20.414], [6.357, 1.882, 25.851], [9.87, 0.13, 20.189], [1.073, 3.63, 23.9], [10.317, 7.133, 25.472], [8.704, 8.916, 20.514], [8.693, 5.391, 20.569], [3.918, 1.876, 25.905], [8.404, 2.036, 18.375], [4.936, 1.79, 21.97], [1.109, 8.884, 25.834], [8.619, 5.632, 18.376], [2.485, 8.88, 24.366], [1.075, 7.129, 23.889], [3.601, 0.133, 24.08], [3.918, 8.878, 25.892], [2.19, 8.871, 22.184], [0.744, 0.159, 21.73], [6.029, 3.587, 21.808], [7.387, 0.089, 20.289], [9.167, 5.388, 25.904], [10.32, 0.134, 25.474], [6.328, 0.14, 23.892], [2.481, 1.88, 24.379], [3.152, 2.494, 18.49], [6.356, 8.881, 25.838], [4.336, 3.678, 20.586], [7.733, 5.382, 24.376], [9.657, 2.532, 17.026], [8.848, 3.633, 24.097], [4.851, 5.43, 22.09], [3.918, 5.383, 25.902], [6.112, 7.152, 21.793], [7.736, 8.884, 24.375], [10.168, 1.892, 21.956], [4.916, 8.841, 21.922], [11.212, 7.166, 21.812], [9.781, 3.66, 20.263], [5.066, 7.127, 25.466], [2.481, 5.377, 24.379], [9.17, 8.883, 25.903], [0.726, 3.653, 21.737], [1.107, 5.385, 25.85], [7.733, 1.884, 24.381], [2.236, 6.963, 20.482], [4.633, 0.083, 20.154], [1.459, 6.036, 17.938], [0.723, 3.593, 17.793], [7.422, 5.385, 22.24], [7.196, 3.773, 20.22], [7.457, 8.853, 22.223], [3.155, 8.334, 18.47], [9.169, 1.882, 25.91], [6.357, 5.381, 25.843], [1.109, 1.88, 25.853], [3.597, 3.629, 24.094], [2.01, 7.58, 17.352], [10.177, 5.388, 22.082], [3.715, 5.205, 18.803], [7.359, 7.129, 20.27], [5.706, 8.985, 13.316], [2.201, 1.991, 22.085], [5.102, 9.489, 14.793], [9.401, 7.868, 10.724], [3.0, 4.349, 16.52], [1.544, 0.315, 15.753], [2.155, 0.093, 20.275], [3.07, 5.49, 11.904], [1.942, 4.249, 20.098], [9.878, 7.142, 20.292], [8.147, 7.116, 17.528], [9.583, 1.94, 15.091], [6.216, 4.102, 17.471], [3.502, 5.49, 20.723], [5.948, 10.424, 12.211], [7.965, 4.562, 11.78], [8.925, 7.136, 16.057], [2.408, 4.052, 18.05], [2.318, 1.617, 14.827], [2.685, 7.306, 15.84], [7.44, 1.932, 22.17], [4.646, 7.847, 12.633], [2.828, 9.977, 16.431], [4.606, 6.958, 20.306], [8.496, 8.618, 18.344], [7.184, 8.246, 13.577], [4.716, 1.857, 13.714]]}, "run_times": ["melt and quench of 2 cells with the learned potential PET-MAD, 64 runs (175 atoms): 2,248 to 10,662 s each on 4 vCPUs (AMD EPYC, Intel Xeon).", "r²SCAN relaxation, 127 runs (175 atoms): 218 to 2,602 s each on 16 vCPUs (AMD EPYC, Intel Xeon).", "HSE06 single point, 2 runs (175 atoms): 895 to 1,028 s each on 16 vCPUs (AMD EPYC)."]}